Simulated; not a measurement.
{"formula": "Sr2Ca3Si4", "space_group": "P2_1/c", "property": "magnetic ground state among collinear orders", "method": {"name": "r²SCAN", "program": "dft", "known_error": "On metals with no moment on V to Ni or in an f shell in our tests, it told rightly whether a magnet has a net moment or is an antiferromagnet in 4 of 7, gave moments to 7 of 18 that have no magnetic order, and made weak magnets' moments several times too large. Its competing phases and elements may have used any of our builds. Put on one zero, their energies agreed within 0.13 meV per atom in nine of ten, but about one magnetic run in fifty ended in another state."}, "notes": ["The moments are spins alone, and a site's is that within a sphere whose radius is about 0.4 of its atom's shortest bond.", "A label such as Ca1 counts that element's sites, in the structure's order."], "caution": "Some of these results are doubtful; see the notes after them.", "structure": {"cell": {"a": 8.206, "b": 8.024, "c": 7.75, "beta": 105.18}, "sites": [["Sr", "4e", 0.3011, 0.1755, 0.4133], ["Ca", "2a", 0, 0, 0], ["Ca", "4e", 0.2559, 0.6825, 0.2497], ["Si", "4e", 0.0031, 0.6065, 0.8936], ["Si", "4e", 0.4276, 0.5266, 0.611]], "relaxed_in": "r²SCAN", "starting_structure": "a calculated one from the Alexandria database"}, "values": {"magnetic_order": "ferromagnetic", "kind_of_order_is_decided_in_this_method": false, "net_moment_μB_per_formula_unit": 0.68, "magnetisation_T": 0.032, "site_moments_μB": {"Ca1": 0.06, "Si1": 0.05}, "spin_polarisation_at_fermi_level_percent": -38, "list_of_orders": [{"order": "parallel spins", "energy_meV_per_magnetic_atom": 0}, {"order": "no moments", "energy_meV_per_magnetic_atom": 4.3}]}, "ground_state": {"method": "r²SCAN", "program": "dft", "energy_above_hull_meV_per_atom": 39}, "notes_on_the_results": {"notes": ["By their coarse meshes of k-points, the list's energies can be several meV off.", "The polarisation is averaged over about 0.1 eV, and is negative since it favours the minority spin.", "The magnetic order is undecided, since a rougher run with opposed spins, which are slight within the atomic spheres, ended near or below parallel spins and wasn't followed up. The values are for the lowest of the other states. DFT often gives a metal weak moments that the real one lacks, so this one's may not be real.", "No state is clearly lower than this one, of those found from five collinear starts. The list's distances and energies, per magnetic atom, are from rougher runs with fewer k-points, on the structure relaxed from parallel spins. With the two compared states relaxed and with the full k-points, the best other state lies 4.2 meV per magnetic atom higher. Most of the moment lies outside the spheres of the atoms that count as magnetic, so these energies aren't couplings between those atoms' spins. One rougher run, whose opposed spins are slight within the atomic spheres, ended 1.4 meV per magnetic atom above parallel spins, and isn't counted among the other states. So parallel spins may lead by less or not at all. The atoms that count as magnetic here are 1/3 of the Ca and half of the Si."]}}